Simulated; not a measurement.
{"formula": "Rb2HgBrCl3", "space_group": "Immm", "property": "effective masses", "method": {"name": "r²SCAN+rVV10 without spin–orbit coupling or phonons, as the bare bands' conductivity masses, averaged over each edge's carriers at 300 K", "program": "The DFT code and BoltzTraP2 26.3.1", "known_error": "In our tests against HSE06 with spin–orbit coupling, r²SCAN's mean masses were 8% off for the electrons of 12 semiconductors and 13% off for the holes of nine, which were mostly too light."}, "notes": ["A carrier's mass is the harmonic mean over directions.", "The distance to the next band is the least at one k-point, among the states within 0.1 eV of the edge.", "Spin–orbit coupling on its heavy atoms can change the masses markedly.", "Values are capped at 50 mₑ. A heavier mass is only rough, and the interpolation's noise can make it far too light.", "Coordinates of k are in the reciprocal axes of the conventional cell.", "The remaining notes are on the crystal's structure and ground state.", "The gap of a halide in r²SCAN+rVV10 is typically 25 to 35% too narrow, by our tests."], "values": {"electron_mass_mₑ": 0.6, "electron_masses_by_direction_mₑ": {"along b": 0.44, "along a": 0.49, "along c": 1.4}, "electron_density_of_states_mass_mₑ": 0.63, "effective_density_of_conduction_states_at_300_K_per_cm3": 1.3e+19, "conduction_bottom_at": "Γ", "distance_to_the_next_conduction_band_eV": 3.02, "hole_mass_mₑ": 0.51, "hole_masses_by_direction_mₑ": {"along b": 0.3, "along a": 0.4, "along c": "over 50"}, "hole_density_of_states_mass_mₑ": 1.5, "effective_density_of_valence_states_at_300_K_per_cm3": 4.5e+19, "valence_top_at": "zone-boundary point k = (0.5, 0.5, 0)", "distance_to_the_next_valence_band_eV": 0.46}, "structure": {"cell": {"a": 5.333, "b": 5.46, "c": 16.109}, "sites": [["Rb", "4i", 0, 0, 0.361], ["Hg", "2a", 0, 0, 0], ["Br", "2d", 0.5, 0, 0.5], ["Cl", "2b", 0, 0.5, 0.5], ["Cl", "4i", 0, 0, 0.1629]], "relaxed_in": "r²SCAN+rVV10", "starting_structure": "a calculated one from the Alexandria database"}, "ground_state": {"method": "r²SCAN+rVV10", "program": "dft", "energy_above_hull_meV_per_atom": 51, "magnetic_order": "none"}, "notes_on_the_results": {"notes": ["Holes, whose edge lies at the zone-boundary point k = (0.5, 0.5, 0): 0.30 mₑ along b, 0.40 along a and 19000 along c, with a harmonic mean of 0.51. Their density-of-states mass, with all bands and valleys, is 1.47 mₑ. At the edge's own wavevector, the next band lies 0.55 eV lower. Among the states within 0.1 eV of the edge, that vertical distance falls to about 0.46 eV."]}, "run_times": {"this_property": ["r²SCAN+rVV10 single point with band energies, 2 runs (7 atoms, 36 k-points): 8 s (bands at 48 k-points) and 8 s (bands at 1 k-point) on 4 vCPUs (Intel Xeon).", "r²SCAN+rVV10 single point with band energies, 5 runs (7 atoms, 36 k-points): from 4 s (bands at 254 k-points) to 16 s (bands at 320 k-points) on 16 vCPUs, summing to 40 s.", "BoltzTraP2, band interpolation and Boltzmann transport (7 atoms, 2 bands, 763 irreducible k-points): 25 s on 4 vCPUs (AMD EPYC).", "Together these used 13 vCPU-minutes."]}}